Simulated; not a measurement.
{"material": "amorphous SiO₂/largely crystalline HfO₂ with an oxide layer of 50% Li and 50% Sr", "family": "dipole layers between amorphous silica and largely crystalline hafnia", "design": {"dopant": "Sr", "codopant": "Li", "share": 50}, "added_cations_1e14_per_cm2": {"Li": 3.63, "Sr": 3.63}, "method": "Learned potentials made this structure. NEP89 quenched the two films, and PET-MAD relaxed them, and then, with every mass set to 25 u, melted the middle of the stack at 5000 K, held it at 3200 K for 4.5 ps, cooled it to 1400 K in 9 ps and then to 100 K, and relaxed it. r²SCAN at 500 eV (PAW, Γ point, dipole correction) then relaxed it for up to 12 steps, towards 0.12 eV/Å. Atoms tagged 0 stayed where the potentials put them, and those tagged 2 moved as one body. The undoped stacks' and crystalline oxides' values were calculated beforehand in the DFT code, with the same PAW files. A threshold shift is the vacuum step of a blank, which is the same stack with a layer of HfO₂, less this stack's.", "check_against_measurements": "This method missed its check: for six elements, differences between mean shifts were 0.32 V off, where 0.25 was allowed and predicting no change gives 0.44. That supports a large change's direction, and not its size. The other quantities are unchecked. No measured shift was compared for Li. Measured with Sr alone, in other stacks: the most negative of five caps of unknown dose (Kirsch et al., Applied Physics Letters, 2008), whose shifts were 0.25 to 0.6 V in size (Sivasubramani et al., VLSI Symposium 2007).", "limits": "There is no silicon channel, gate metal or fixed charge, and the layer was put at the interface by hand. The potentials have no explicit long-range electrostatics. PET-MAD's energies favour large dipoles more than r²SCAN's do, so it probably exaggerates differences between layers. The slab's free faces can set its gap. The melt's height is fixed by an assumed volume for each oxide, which the added thickness mostly repeats.", "note": "This is one small glass. Its step scatters from glass to glass by 0.6 to 1.2 V, depending on the layer, so only the mean of many is a prediction. A state's shares are as the DFT code divides it among the atoms, and another division would give other shares.", "zero_of_the_shifts": "The blank only adds HfO₂ to HfO₂, which should shift nothing, yet its vacuum step lies 0.26 ± 0.05 V from that of the stack with no layer, for an unknown cause. So the zero of these shifts is unsure by about that much, and those from the blank were mostly more negative than the measured ones.", "threshold_shift_of_all_cells_V": {"mean": -0.884, "standard_error": 0.082, "cells": 128, "mean_from_the_stack_with_no_layer": -0.619}, "r2SCAN": {"vacuum_step_hafnia_less_silica_eV": -1.135, "slab_gap_eV": 4.039, "highest_filled_state_shares": {"Si": 0.03, "O": 0.94, "Hf": 0.0, "Sr": 0.01, "Li": 0.01}, "lowest_empty_state_shares": {"Si": 0.0, "O": 0.46, "Hf": 0.53, "Sr": 0.0, "Li": 0.01}, "threshold_shift_V": -0.338, "largest_force_left_eV_per_angstrom": 0.076, "dopants": {"Li": {"effective_coordination_number": 3.03, "oxygen_bond_angstrom": 1.965, "share_of_its_oxygens_on_Si": 0.6, "share_of_its_oxygens_on_Hf": 0.5}, "Sr": {"effective_coordination_number": 4.96, "oxygen_bond_angstrom": 2.53, "share_of_its_oxygens_on_Si": 0.57, "share_of_its_oxygens_on_Hf": 0.57}}, "Si_O_Si_bridges": 42, "oxygens_on_one_Si": 12, "O_O_bonds": 0}, "structure_from_the_learned_potentials": {"cell_angstrom": [10.5, 10.5, 28.0], "elements": "Si Si O O O O O Si O O Si O O O Si O O O Si O O Si Si O O O O Si O O O O Si O Si O Si O Si O O O O O Si O Si Si Si O O Si Si O O O O O O Si O O O O O Si O Si Si O Si O O O O Hf O Hf Hf Hf O O O O O O Hf Hf Hf O O O Hf Hf Hf O O O O O Hf O O O O Hf Hf O O Hf O Hf O O O Hf Hf O O O Hf Hf O O Hf O Hf Hf O Hf O Hf O O O O O O O O O O O O Sr Li Li O O Sr Li O Sr O Li O O Sr", "tags": "00011101010000001100100100011011000111101101111110000000010110110001011022212212211211211212211211212222111122221212121212111122212211111111222211111111111111", "positions_angstrom": [[7.484, 8.54, 6.071], [7.099, 0.85, 6.06], [1.597, 6.34, 5.729], [5.138, 10.322, 11.648], [3.846, 6.515, 10.678], [7.462, 1.372, 11.759], [4.735, 9.194, 8.738], [1.418, 9.586, 12.687], [6.748, 2.186, 5.193], [9.899, 2.724, 11.408], [2.865, 2.581, 6.196], [6.34, 3.605, 7.304], [8.898, 7.745, 6.118], [1.711, 3.65, 5.76], [1.023, 4.974, 6.371], [5.766, 0.5, 6.96], [8.772, 9.43, 14.504], [8.528, 7.211, 13.148], [5.43, 6.338, 5.835], [4.28, 2.982, 5.556], [4.986, 4.632, 11.957], [6.027, 9.98, 8.21], [9.657, 0.68, 7.89], [2.671, 3.919, 13.358], [5.428, 6.012, 7.45], [2.886, 7.628, 7.686], [1.308, 4.886, 7.973], [7.732, 8.617, 13.528], [1.213, 6.473, 10.316], [9.919, 5.189, 6.179], [6.705, 0.003, 9.597], [8.794, 5.92, 15.452], [6.574, 5.019, 8.087], [10.076, 2.051, 8.684], [5.82, 3.424, 5.763], [1.549, 3.068, 10.023], [6.716, 0.087, 11.255], [6.318, 8.415, 14.26], [2.47, 7.354, 10.916], [6.456, 7.503, 5.405], [3.548, 1.397, 10.133], [9.955, 4.634, 9.638], [7.07, 8.876, 7.619], [2.028, 7.965, 12.382], [4.738, 5.136, 10.455], [6.199, 5.158, 9.68], [8.877, 5.667, 13.784], [3.884, 0.832, 11.627], [4.236, 3.609, 12.968], [3.097, 2.569, 7.796], [2.08, 8.963, 5.6], [1.762, 10.338, 6.43], [2.645, 7.499, 6.081], [8.332, 1.097, 7.08], [2.472, 10.2, 7.874], [7.482, 9.965, 5.26], [10.321, 6.966, 8.129], [2.531, 8.718, 10.059], [4.007, 6.961, 5.392], [0.493, 5.731, 9.064], [2.647, 0.105, 12.37], [2.395, 1.121, 5.675], [9.489, 10.052, 8.979], [3.871, 4.051, 9.674], [0.201, 0.15, 6.76], [9.241, 6.435, 7.008], [7.943, 5.784, 7.7], [10.408, 3.03, 9.938], [3.154, 8.936, 8.608], [0.096, 9.831, 11.867], [2.983, 2.733, 9.386], [5.884, 4.93, 5.107], [5.651, 4.175, 20.876], [5.653, 7.676, 20.87], [8.179, 0.682, 21.071], [0.519, 7.745, 18.579], [8.176, 7.68, 21.067], [4.395, 0.675, 22.454], [5.588, 0.812, 18.762], [9.644, 4.178, 22.466], [2.925, 7.672, 21.061], [4.967, 3.857, 14.384], [4.468, 4.668, 16.932], [0.404, 0.688, 20.872], [1.326, 2.329, 19.161], [1.775, 5.997, 19.151], [4.396, 4.174, 22.459], [8.059, 2.231, 17.217], [2.797, 1.784, 17.579], [5.684, 2.428, 22.833], [10.396, 5.335, 13.407], [0.4, 4.176, 20.883], [9.645, 7.679, 22.454], [8.281, 5.637, 17.383], [0.605, 4.289, 18.657], [3.245, 2.421, 22.888], [1.424, 9.428, 19.289], [1.911, 4.002, 17.141], [0.436, 9.43, 22.817], [1.093, 0.752, 16.996], [1.813, 9.426, 21.349], [0.402, 7.674, 20.872], [2.929, 0.679, 21.063], [3.246, 9.424, 22.875], [9.833, 6.107, 18.541], [0.216, 0.502, 18.776], [5.531, 4.202, 18.65], [6.973, 4.088, 17.073], [8.495, 5.934, 22.887], [9.648, 0.68, 22.457], [5.655, 0.686, 20.874], [1.809, 2.426, 21.362], [1.572, 7.466, 16.992], [5.684, 9.427, 22.821], [6.533, 0.832, 16.988], [7.061, 5.928, 21.359], [3.208, 4.001, 15.408], [8.176, 4.179, 21.079], [3.106, 6.035, 15.361], [3.246, 5.928, 22.885], [5.872, 7.528, 18.69], [7.063, 9.43, 21.358], [3.385, 2.005, 15.764], [7.292, 7.41, 17.278], [10.161, 10.272, 15.653], [6.825, 2.492, 19.18], [4.393, 7.673, 22.449], [1.808, 5.923, 21.361], [8.497, 9.429, 22.885], [3.242, 6.328, 17.425], [0.435, 5.93, 22.833], [7.06, 2.43, 21.364], [3.933, 0.162, 17.869], [8.882, 0.965, 18.505], [6.573, 9.447, 19.177], [9.159, 1.434, 15.749], [7.01, 5.766, 19.198], [7.702, 4.685, 13.384], [9.914, 9.227, 17.482], [4.502, 5.989, 19.037], [8.497, 2.428, 22.893], [5.684, 5.927, 22.826], [0.436, 2.425, 22.836], [2.925, 4.175, 21.076], [6.019, 5.968, 14.878], [0.677, 3.854, 12.598], [9.392, 0.921, 11.637], [4.535, 7.845, 17.209], [9.455, 3.732, 17.735], [4.887, 9.987, 15.617], [7.954, 9.429, 17.747], [7.519, 9.272, 11.968], [1.099, 7.007, 14.607], [1.146, 9.595, 14.318], [8.007, 3.134, 12.233], [4.366, 2.088, 12.502], [4.291, 2.558, 18.769], [9.342, 8.381, 10.433]]}, "structure_after_r2SCAN": {"cell_angstrom": [10.5, 10.5, 28.0], "elements": "Si Si O O O O O Si O O Si O O O Si O O O Si O O Si Si O O O O Si O O O O Si O Si O Si O Si O O O O O Si O Si Si Si O O Si Si O O O O O O Si O O O O O Si O Si Si O Si O O O O Hf O Hf Hf Hf O O O O O O Hf Hf Hf O O O Hf Hf Hf O O O O O Hf O O O O Hf Hf O O Hf O Hf O O O Hf Hf O O O Hf Hf O O Hf O Hf Hf O Hf O Hf O O O O O O O O O O O O Sr Li Li O O Sr Li O Sr O Li O O Sr", "tags": "00011101010000001100100100011011000111101101111110000000010110110001011022212212211211211212211211212222111122221212121212111122212211111111222211111111111111", "positions_angstrom": [[7.484, 8.54, 6.071], [7.099, 0.85, 6.06], [1.597, 6.34, 5.729], [5.189, 10.195, 11.59], [3.857, 6.448, 10.576], [7.567, 1.173, 11.807], [4.735, 9.194, 8.738], [1.523, 9.502, 12.63], [6.748, 2.186, 5.193], [9.938, 2.62, 11.39], [2.865, 2.581, 6.196], [6.34, 3.605, 7.304], [8.898, 7.745, 6.118], [1.711, 3.65, 5.76], [1.023, 4.974, 6.371], [5.766, 0.5, 6.96], [8.8, 9.174, 14.33], [8.554, 6.997, 12.928], [5.43, 6.338, 5.835], [4.28, 2.982, 5.556], [5.023, 4.689, 11.991], [6.027, 9.98, 8.21], [9.657, 0.68, 7.89], [2.715, 3.691, 13.152], [5.428, 6.012, 7.45], [2.886, 7.628, 7.686], [1.308, 4.886, 7.973], [7.754, 8.385, 13.35], [1.218, 6.458, 10.296], [9.919, 5.189, 6.179], [6.715, 0.039, 9.563], [8.95, 5.752, 15.251], [6.574, 5.019, 8.087], [10.076, 2.051, 8.684], [5.82, 3.424, 5.763], [1.573, 3.052, 10.016], [6.777, -0.039, 11.213], [6.33, 8.172, 14.049], [2.509, 7.296, 10.869], [6.456, 7.503, 5.405], [3.482, 1.229, 10.047], [9.964, 4.604, 9.651], [7.07, 8.876, 7.619], [2.139, 7.889, 12.355], [4.769, 5.078, 10.454], [6.212, 5.127, 9.672], [8.942, 5.472, 13.593], [3.951, 0.726, 11.526], [4.305, 3.487, 12.827], [3.097, 2.569, 7.796], [2.08, 8.963, 5.6], [1.762, 10.338, 6.43], [2.645, 7.499, 6.081], [8.332, 1.097, 7.08], [2.472, 10.2, 7.874], [7.482, 9.965, 5.26], [10.321, 6.966, 8.129], [2.542, 8.686, 10.055], [4.007, 6.961, 5.392], [0.482, 5.708, 9.062], [2.76, 0.039, 12.384], [2.395, 1.121, 5.675], [9.48, 10.058, 8.984], [3.96, 3.883, 9.774], [0.201, 0.15, 6.76], [9.241, 6.435, 7.008], [7.943, 5.784, 7.7], [10.431, 3.002, 9.938], [3.154, 8.936, 8.608], [0.227, 9.759, 11.776], [2.996, 2.645, 9.391], [5.884, 4.93, 5.107], [5.687, 3.933, 20.604], [5.689, 7.434, 20.598], [8.215, 0.44, 20.799], [0.539, 7.522, 18.334], [8.212, 7.438, 20.796], [4.431, 0.433, 22.182], [5.629, 0.574, 18.487], [9.68, 3.936, 22.194], [2.961, 7.43, 20.789], [4.981, 3.609, 14.273], [4.416, 4.398, 16.74], [0.44, 0.446, 20.6], [1.356, 2.084, 18.91], [1.817, 5.739, 18.886], [4.432, 3.931, 22.187], [8.064, 2.019, 16.918], [2.823, 1.506, 17.346], [5.72, 2.185, 22.562], [10.455, 5.164, 13.174], [0.436, 3.934, 20.611], [9.681, 7.437, 22.183], [8.326, 5.397, 17.14], [0.613, 4.047, 18.404], [3.281, 2.179, 22.616], [1.455, 9.201, 19.027], [1.857, 3.732, 16.87], [0.472, 9.188, 22.545], [1.094, 0.526, 16.764], [1.849, 9.184, 21.078], [0.438, 7.432, 20.6], [2.965, 0.437, 20.791], [3.282, 9.181, 22.603], [9.878, 5.864, 18.293], [0.219, 0.268, 18.538], [5.555, 3.962, 18.392], [6.975, 3.891, 16.785], [8.531, 5.692, 22.615], [9.684, 0.438, 22.185], [5.691, 0.444, 20.602], [1.845, 2.184, 21.09], [1.629, 7.275, 16.776], [5.72, 9.185, 22.549], [6.538, 0.618, 16.699], [7.097, 5.686, 21.087], [3.167, 3.751, 15.218], [8.212, 3.937, 20.808], [3.092, 5.789, 15.141], [3.282, 5.686, 22.613], [5.924, 7.293, 18.419], [7.099, 9.188, 21.086], [3.377, 1.743, 15.529], [7.339, 7.174, 17.012], [10.157, 10.093, 15.467], [6.865, 2.257, 18.896], [4.429, 7.431, 22.177], [1.844, 5.681, 21.09], [8.533, 9.187, 22.614], [3.276, 6.112, 17.2], [0.471, 5.688, 22.561], [7.096, 2.188, 21.092], [3.967, -0.104, 17.614], [8.899, 0.719, 18.165], [6.617, 9.21, 18.897], [9.179, 1.272, 15.437], [7.056, 5.526, 18.933], [7.754, 4.48, 13.269], [9.926, 8.978, 17.266], [4.553, 5.767, 18.791], [8.533, 2.186, 22.621], [5.72, 5.685, 22.554], [0.472, 2.183, 22.564], [2.961, 3.933, 20.805], [6.016, 5.74, 14.644], [0.79, 3.673, 12.479], [9.485, 0.796, 11.543], [4.593, 7.603, 16.937], [9.447, 3.497, 17.502], [4.88, 9.754, 15.35], [7.965, 9.155, 17.453], [7.549, 9.082, 11.813], [1.073, 6.829, 14.458], [1.199, 9.454, 14.235], [8.117, 2.909, 12.251], [4.55, 2.048, 12.201], [4.328, 2.297, 18.515], [9.446, 8.318, 10.374]]}, "run_times": ["melt and quench of 2 cells with the learned potential PET-MAD, 64 runs (158 atoms): 2,682 to 5,552 s each on 4 vCPUs (AMD EPYC, Intel Xeon).", "r²SCAN relaxation, 128 runs (158 atoms): 75 to 1,528 s each on 16 vCPUs (AMD EPYC, Intel Xeon).", "HSE06 single point, 4 runs (158 atoms): 374 to 922 s each on 16 vCPUs (AMD EPYC, Intel Xeon)."]}